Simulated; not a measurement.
{"formula": "GdCuSn", "space_group": "P6_3mc", "property": "Bader charges", "method": {"name": "r²SCAN, with Bader's analysis of the density", "program": "our DFT code", "known_error": "In our tests on over 100 crystals, our DFT code's and VASP's mean charges of an element differed by 0.01 e in the median, and by about 0.3 e at most, in perchlorates, where our DFT code's match a calculation with all the electrons."}, "notes": ["A Bader charge is not an oxidation state: in a salt it's usually smaller, and in an alloy it also counts how the atoms share the space.", "Our own script averages the atoms' charges, and gives any maximum of the density on a bond between two like atoms of a non-metal or metalloid to those atoms.", "Electrons between the atoms, as in an electride, count as an atom's unless the density has a maximum there.", "The values leave out spin–orbit coupling.", "The remaining notes are on the crystal's structure and ground state.", "A real form can lie above another if it is made at high pressure or temperature. DFT can also misrank two forms, as r²SCAN puts rutile above anatase, and hcp Co above bcc.", "r²SCAN can choose the wrong magnetic order in a metal."], "values": {"mean_charges_e": {"Gd": 1.48, "Cu": -0.58, "Sn": -0.91}, "mean_basin_volumes_Å3": {"Gd": 18.5, "Cu": 18.4, "Sn": 28.9}}, "structure": {"cell": {"a": 4.539, "c": 7.38}, "sites": [["Gd", "2a", 0, 0, 0], ["Cu", "2b", "1/3", "2/3", 0.1818], ["Sn", "2b", "1/3", "2/3", 0.7688]], "relaxed_in": "r²SCAN", "starting_structure": "a calculated one from the Materials Project"}, "ground_state": {"method": "r²SCAN", "program": "our DFT code", "energy_above_hull_meV_per_atom": 6, "magnetic_order": "antiferromagnetic"}, "notes_on_the_results": {"notes": ["The remaining notes are on the crystal's structure and ground state.", "The crystal lies 6 meV per atom above another structure of this formula, one built by analogy with a form of GdAuSn, in space group F-43m."]}, "run_times": {"this_property": ["Our DFT code, r²SCAN single point with Bader charges (12 atoms, 504 k-points, spin-polarised): 82 s on 16 vCPUs (AMD EPYC)."]}}